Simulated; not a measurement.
{"formula": "U2RhSi3", "space_group": "P6/mmm", "property": "a calculation that gave no result", "of": {"calculation": "harmonic phonons", "settings": {"functional": "r2SCAN", "listed": true, "wide": true}}, "method": {"name": "harmonic phonons, for the crystal as relaxed in r²SCAN", "program": "dft"}, "notes": ["The remaining notes are on the crystal's structure and ground state.", "A partly filled 5f shell has several states in r²SCAN, and a calculation can end in one that is up to 0.1 eV per atom above the lowest, with another gap and another ranking of the magnetic orders. In our tests, r²SCAN's volumes for metals with moments on uranium ran from 4% too small to 7% too large.", "DFT can miss strong correlation in the 5f bands of uranium, so the real states at the Fermi level may be quite different.", "r²SCAN can give a metal moments that are too large, or that the real one lacks, and can choose the wrong order."], "caution": "The crystal's structure or ground state is in some doubt; see the notes after the results.", "structure": {"cell": {"a": 8.132, "c": 4.059}, "sites": [["U", "1a", 0, 0, 0], ["U", "3f", 0.5, 0, 0], ["Rh", "2d", "1/3", "2/3", 0.5], ["Si", "6m", 0.1652, 0.3304, 0.5]], "relaxed_in": "r²SCAN", "starting_structure": "a calculated one from the Open Quantum Materials Database"}, "ground_state": {"method": "r²SCAN", "program": "dft", "energy_above_hull_meV_per_atom": 0, "magnetic_order": "antiferromagnetic"}, "notes_on_the_results": {"notes": ["It was stopped before it finished.", "The remaining notes are on the crystal's structure and ground state.", "The ground state's moments on uranium are the spins alone, without the orbital moments that spin–orbit coupling brings. The real moments on uranium, and their order, may be quite different, and in many such metals they vanish.", "In its magnetic order, a distortion shifts atoms by up to 0.02 Å, which is averaged out in the structure that is given."]}, "run_times": {"this_calculation": ["r²SCAN single point, with its SCF unconverged, 68 runs (spin-polarised): from 19 min (24 atoms, 6×6×6 k-mesh) to 2.6 h (48 atoms, 108 k-points) on 16 vCPUs, summing to 77 h.", "r²SCAN single point, 42 runs (spin-polarised): from 13 min (24 atoms, 6×6×6 k-mesh) to 89 min (48 atoms, 108 k-points) on 16 vCPUs, summing to 33 h.", "r²SCAN single point, 3 runs (24 atoms, 6×6×6 k-mesh, spin-polarised): 14 to 17 min each on 32 vCPUs (Intel Xeon), summing to 46 min.", "Together these used 1777 vCPU-hours."]}}